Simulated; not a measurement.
{"material": "amorphous SiO₂/largely crystalline HfO₂ with an oxide layer of 75% Ac and 25% Gd", "family": "dipole layers between amorphous silica and largely crystalline hafnia", "design": {"dopant": "Gd", "codopant": "Ac", "share": 75}, "added_cations_1e14_per_cm2": {"Ac": 5.44, "Gd": 1.81}, "method": "Learned potentials made this structure. NEP89 quenched the two films, and PET-MAD relaxed them, and then, with every mass set to 25 u, melted the middle of the stack at 5000 K, held it at 3200 K for 4.5 ps, cooled it to 1400 K in 9 ps and then to 100 K, and relaxed it. r²SCAN in VASP at 420 eV (PAW, Γ point, dipole correction) then relaxed it for up to 12 steps, towards 0.12 eV/Å. Atoms tagged 0 stayed where the potentials put them, and those tagged 2 moved as one body. A threshold shift is the vacuum step of a blank, which is the same stack with a layer of HfO₂, less this stack's. The learned potential is poor for open 4f shells, so it melted Y in place of Gd, and only the DFT relaxation tells the two apart. There Gd is trivalent, with its 4f electrons held in the core, so their levels are left out of the gap. Our DFT code has no PAW file of Eu, Gd or Yb with 4f in the core, so VASP calculated these cells. The undoped ones are our DFT code's.", "check_against_measurements": "This method missed its check: for six elements, differences between mean shifts were 0.32 V off, where 0.25 was allowed and predicting no change gives 0.44. That supports a large change's direction, and not its size. The other quantities are unchecked. No measured shift was compared for Ac. Measured with Gd alone, in other stacks: about −0.35 V from a cap of unknown dose, though +0.11 V without the gate's silicon overlayer (Caraveo-Frescas et al., Applied Physics Letters, 2012).", "limits": "There is no silicon channel, gate metal or fixed charge, and the layer was put at the interface by hand. The potentials have no explicit long-range electrostatics. PET-MAD's energies favour large dipoles more than r²SCAN's do, so it probably exaggerates differences between layers. The slab's free faces can set its gap. The melt's height is fixed by an assumed volume for each oxide, which the added thickness mostly repeats.", "note": "This is one small glass. Its step scatters from glass to glass by 0.6 to 1.2 V, depending on the layer, so only the mean of many is a prediction. A state's shares are of its weight inside VASP's PAW spheres, and another division would give other shares.", "zero_of_the_shifts": "The blank only adds HfO₂ to HfO₂, which should shift nothing, yet its vacuum step lies 0.26 ± 0.05 V from that of the stack with no layer, for an unknown cause. So the zero of these shifts is unsure by about that much, and those from the blank were mostly more negative than the measured ones.", "threshold_shift_of_all_cells_V": {"mean": -0.62, "standard_error": 0.065, "cells": 128, "mean_from_the_stack_with_no_layer": -0.355}, "r2SCAN": {"vacuum_step_hafnia_less_silica_eV": -1.812, "slab_gap_eV": 3.567, "highest_filled_state_shares": {"Si": 0.0, "O": 0.92, "Hf": 0.01, "Ac": 0.07, "Gd": 0.0}, "lowest_empty_state_shares": {"Si": 0.0, "O": 0.15, "Hf": 0.85, "Ac": 0.0, "Gd": 0.0}, "threshold_shift_V": -0.041, "largest_force_left_eV_per_angstrom": 0.132, "dopants": {"Ac": {"effective_coordination_number": 5.82, "oxygen_bond_angstrom": 2.554, "share_of_its_oxygens_on_Si": 0.41, "share_of_its_oxygens_on_Hf": 0.59}, "Gd": {"effective_coordination_number": 5.38, "oxygen_bond_angstrom": 2.273, "share_of_its_oxygens_on_Si": 0.15, "share_of_its_oxygens_on_Hf": 0.85}}, "Si_O_Si_bridges": 43, "oxygens_on_one_Si": 10, "O_O_bonds": 0}, "structure_from_the_learned_potentials": {"cell_angstrom": [10.5, 10.5, 29.0], "elements": "Si Si Si O O O O O Si O O O O O O O O O Si O Si O O O Si O O O O O Si O Si O O Si Si O Si Si Si O O O Si O O O Si O O Si O Si Si O O O O O O O O Si O O O Si Si O Si Si Hf O O Hf Hf O Hf O O O O O O Hf O Hf O Hf Hf O O Hf Hf O O O O Hf O O Hf O O O O Hf Hf Hf O Hf O O O O O Hf O O O O O Hf O Hf Hf O Hf O O O Hf O Hf O O O O O Hf O O O O O Ac O O Ac Gd Ac Ac Gd Ac O O O Ac O O O O O", "tags": "10100011001001011011010010101011010110001111011001101101000110010101100012212221222112122222121212221112112111221111212111212122111122222121112111111111111111111111", "positions_angstrom": [[4.783, 8.693, 11.2], [5.356, 6.507, 5.666], [5.368, 2.049, 8.903], [4.18, 5.397, 5.505], [1.628, 4.806, 5.434], [1.114, 8.47, 7.6], [4.899, 3.472, 9.44], [3.348, 5.108, 10.376], [8.049, 5.33, 5.878], [6.78, 2.412, 8.331], [3.501, 2.461, 11.446], [6.089, 2.103, 5.814], [2.906, 4.525, 7.73], [3.659, 10.011, 11.316], [0.042, 10.028, 5.802], [0.522, 3.25, 14.851], [5.967, 9.115, 12.246], [6.75, 5.894, 5.073], [2.71, 5.635, 8.946], [9.681, 1.922, 12.863], [1.043, 8.726, 6.008], [5.268, 8.304, 9.646], [2.514, 9.02, 5.449], [9.442, 9.755, 8.134], [0.828, 1.702, 9.278], [4.476, 9.098, 7.352], [3.993, 7.442, 11.757], [7.927, 3.803, 6.387], [10.025, 9.894, 12.431], [8.487, 1.21, 6.583], [0.203, 4.669, 10.145], [2.326, 1.083, 9.563], [0.017, 8.71, 8.758], [10.388, 4.877, 11.727], [3.513, 2.834, 5.793], [3.531, 0.962, 10.634], [0.041, 1.811, 14.239], [0.571, 7.324, 5.348], [4.574, 1.642, 6.166], [4.758, 7.742, 8.186], [4.216, 3.86, 10.835], [7.947, 0.686, 11.397], [7.034, 3.694, 13.712], [5.139, 1.054, 10.162], [0.358, 5.767, 5.787], [0.87, 3.268, 9.693], [0.67, 8.898, 10.276], [5.62, 6.753, 7.249], [9.351, 6.058, 8.313], [1.22, 5.82, 9.598], [9.252, 4.878, 9.414], [4.083, 9.208, 5.772], [5.311, 4.291, 11.937], [9.289, 5.913, 12.388], [9.804, 0.37, 7.006], [9.542, 7.453, 9.031], [4.896, 7.964, 5.047], [0.142, 5.61, 7.408], [4.504, 1.344, 7.77], [10.327, 1.053, 10.351], [6.011, 6.142, 13.793], [0.369, 1.413, 7.71], [4.37, 0.25, 5.348], [6.54, 4.948, 12.818], [9.456, 5.36, 5.051], [7.763, 5.529, 11.912], [3.315, 7.041, 8.353], [0.295, 8.543, 11.87], [9.485, 0.766, 11.702], [8.207, 6.273, 7.199], [3.06, 4.377, 6.106], [7.349, 2.369, 6.795], [4.85, 0.815, 15.826], [9.787, 5.052, 23.897], [6.29, 7.858, 23.952], [8.053, 10.363, 19.79], [1.04, 9.01, 23.521], [9.789, 10.301, 23.898], [8.037, 3.759, 23.526], [4.687, 5.788, 18.029], [1.039, 7.54, 22.131], [1.037, 5.015, 21.939], [2.787, 5.052, 23.892], [2.35, 7.15, 16.177], [4.656, 0.721, 17.974], [2.789, 1.176, 22.422], [1.168, 0.496, 17.962], [8.04, 9.008, 23.525], [6.285, 2.609, 23.953], [6.288, 1.172, 22.428], [1.038, 3.76, 23.52], [8.036, 2.288, 22.139], [6.216, 6.271, 20.207], [2.789, 6.426, 22.422], [7.997, 4.901, 19.791], [4.547, 10.265, 21.94], [6.69, 8.964, 19.261], [2.789, 7.862, 23.948], [4.544, 5.016, 21.941], [4.539, 3.759, 23.523], [6.286, 0.938, 20.29], [2.797, 5.823, 20.088], [0.868, 10.082, 19.734], [8.039, 7.539, 22.136], [6.406, 0.049, 14.769], [2.592, 4.833, 14.381], [8.038, 5.012, 21.942], [2.787, 6.936, 18.093], [9.918, 7.316, 18.305], [2.814, 1.825, 18.351], [4.541, 7.54, 22.134], [9.786, 1.173, 22.425], [4.248, 8.254, 18.478], [6.357, 3.691, 20.2], [10.095, 7.705, 16.382], [3.576, 9.81, 15.453], [8.038, 10.263, 21.943], [2.634, 2.844, 14.546], [6.288, 5.05, 23.9], [9.85, 0.866, 20.286], [1.363, 8.149, 13.03], [9.635, 3.727, 19.792], [1.037, 10.265, 21.938], [6.208, 2.298, 18.561], [9.792, 7.861, 23.948], [6.132, 7.356, 18.197], [4.542, 9.01, 23.523], [1.036, 2.288, 22.131], [0.834, 4.776, 19.856], [7.862, 1.058, 18.237], [4.239, 3.108, 18.992], [9.835, 6.251, 20.26], [6.29, 6.423, 22.426], [4.539, 2.29, 22.133], [9.788, 6.424, 22.424], [6.289, 10.3, 23.901], [2.79, 10.302, 23.891], [6.506, 7.48, 16.249], [2.786, 2.612, 23.946], [9.549, 9.09, 19.177], [4.702, 4.847, 19.872], [2.712, 0.631, 20.123], [9.789, 2.611, 23.95], [1.458, 8.29, 18.9], [5.94, 2.524, 16.541], [9.307, 5.986, 13.998], [7.319, 8.415, 14.158], [0.897, 5.827, 18.088], [7.575, 3.757, 18.125], [3.503, 7.005, 13.909], [4.696, 9.923, 19.761], [9.778, 2.429, 17.587], [1.266, 9.604, 15.612], [0.412, 5.573, 15.492], [6.282, 1.444, 12.754], [1.539, 1.208, 13.893], [9.9, 0.896, 15.401], [4.389, 1.967, 14.188], [7.12, 4.73, 15.965], [2.907, 2.134, 16.359], [9.388, 4.527, 16.46], [9.58, 7.426, 11.858], [1.488, 3.218, 18.783], [8.043, 6.436, 18.319]]}, "structure_after_r2SCAN": {"cell_angstrom": [10.5, 10.5, 29.0], "elements": "Si Si Si O O O O O Si O O O O O O O O O Si O Si O O O Si O O O O O Si O Si O O Si Si O Si Si Si O O O Si O O O Si O O Si O Si Si O O O O O O O O Si O O O Si Si O Si Si Hf O O Hf Hf O Hf O O O O O O Hf O Hf O Hf Hf O O Hf Hf O O O O Hf O O Hf O O O O Hf Hf Hf O Hf O O O O O Hf O O O O O Hf O Hf Hf O Hf O O O Hf O Hf O O O O O Hf O O O O O Ac O O Ac Gd Ac Ac Gd Ac O O O Ac O O O O O", "tags": "10100011001001011011010010101011010110001111011001101101000110010101100012212221222112122222121212221112112111221111212111212122111122222121112111111111111111111111", "positions_angstrom": [[4.739, 8.643, 11.209], [5.356, 6.507, 5.666], [5.363, 2.05, 8.899], [4.18, 5.397, 5.505], [1.628, 4.806, 5.434], [1.114, 8.47, 7.6], [4.796, 3.464, 9.347], [3.331, 5.111, 10.361], [8.049, 5.33, 5.878], [6.78, 2.412, 8.331], [3.352, 2.469, 11.388], [6.089, 2.103, 5.814], [2.906, 4.525, 7.73], [3.67, 10.006, 11.297], [0.042, 10.028, 5.802], [0.424, 3.192, 14.378], [5.957, 9.011, 12.231], [6.75, 5.894, 5.073], [2.702, 5.642, 8.941], [9.353, 1.77, 12.638], [1.043, 8.726, 6.008], [5.249, 8.26, 9.656], [2.514, 9.02, 5.449], [9.442, 9.755, 8.134], [0.86, 1.668, 9.252], [4.476, 9.098, 7.352], [3.863, 7.443, 11.762], [7.927, 3.803, 6.387], [9.78, 9.764, 12.26], [8.487, 1.21, 6.583], [0.222, 4.62, 10.104], [2.343, 1.024, 9.5], [0.017, 8.71, 8.758], [10.398, 4.775, 11.691], [3.513, 2.834, 5.793], [3.501, 0.949, 10.626], [-0.121, 1.732, 13.905], [0.571, 7.324, 5.348], [4.574, 1.642, 6.166], [4.758, 7.742, 8.186], [4.148, 3.817, 10.767], [7.823, 0.574, 10.95], [7.04, 3.552, 13.546], [5.115, 1.105, 10.186], [0.358, 5.767, 5.787], [0.902, 3.234, 9.651], [0.69, 8.861, 10.249], [5.62, 6.753, 7.249], [9.351, 6.058, 8.313], [1.206, 5.81, 9.581], [9.268, 4.85, 9.38], [4.083, 9.208, 5.772], [5.314, 4.135, 11.809], [9.218, 5.803, 12.218], [9.804, 0.37, 7.006], [9.53, 7.461, 9.001], [4.896, 7.964, 5.047], [0.142, 5.61, 7.408], [4.504, 1.344, 7.77], [10.366, 0.98, 10.291], [6.036, 5.996, 13.604], [0.369, 1.413, 7.71], [4.37, 0.25, 5.348], [6.551, 4.798, 12.637], [9.456, 5.36, 5.051], [7.744, 5.342, 11.674], [3.315, 7.041, 8.353], [0.186, 8.461, 11.782], [9.309, 0.625, 11.443], [8.207, 6.273, 7.199], [3.06, 4.377, 6.106], [7.349, 2.369, 6.795], [4.606, 0.554, 15.541], [9.382, 4.771, 23.563], [5.886, 7.578, 23.619], [7.655, 10.106, 19.467], [0.636, 8.729, 23.188], [9.384, 10.021, 23.564], [7.633, 3.478, 23.192], [4.268, 5.538, 17.766], [0.634, 7.259, 21.797], [0.632, 4.735, 21.605], [2.383, 4.771, 23.559], [1.959, 6.967, 15.961], [4.282, 0.507, 17.672], [2.384, 0.895, 22.089], [0.825, 0.284, 17.668], [7.636, 8.728, 23.192], [5.881, 2.328, 23.62], [5.883, 0.892, 22.094], [0.633, 3.479, 23.187], [7.632, 2.007, 21.806], [5.823, 6.01, 19.913], [2.385, 6.145, 22.089], [7.64, 4.642, 19.473], [4.142, 9.984, 21.606], [6.313, 8.705, 18.953], [2.385, 7.581, 23.614], [4.139, 4.735, 21.607], [4.134, 3.479, 23.189], [5.907, 0.692, 19.996], [2.399, 5.591, 19.818], [0.483, 9.876, 19.412], [7.635, 7.258, 21.803], [6.282, -0.151, 14.745], [2.664, 4.637, 14.262], [7.633, 4.732, 21.609], [2.39, 6.728, 17.851], [9.518, 7.12, 17.988], [2.446, 1.613, 17.977], [4.136, 7.259, 21.801], [9.382, 0.893, 22.092], [3.88, 8.012, 18.139], [5.971, 3.467, 19.866], [9.582, 7.672, 16.128], [3.413, 9.491, 15.168], [7.633, 9.983, 21.609], [2.535, 2.67, 14.178], [5.883, 4.769, 23.566], [9.44, 0.628, 19.971], [1.183, 8.13, 13.011], [9.282, 3.502, 19.526], [0.632, 9.984, 21.605], [5.836, 2.06, 18.259], [9.387, 7.58, 23.615], [5.723, 7.089, 17.954], [4.138, 8.729, 23.19], [0.632, 2.008, 21.798], [0.45, 4.552, 19.514], [7.433, 0.769, 17.92], [3.852, 2.844, 18.723], [9.438, 6.012, 19.955], [5.885, 6.142, 22.093], [4.134, 2.01, 21.8], [9.383, 6.144, 22.091], [5.884, 10.019, 23.568], [2.385, 10.022, 23.558], [6.043, 7.225, 16.023], [2.382, 2.331, 23.613], [9.172, 8.852, 18.915], [4.299, 4.579, 19.558], [2.3, 0.452, 19.834], [9.384, 2.33, 23.616], [1.104, 8.089, 18.669], [5.549, 2.353, 16.299], [9.141, 5.937, 13.821], [7.344, 8.203, 14.183], [0.508, 5.662, 17.792], [7.285, 3.457, 17.866], [3.604, 6.967, 13.986], [4.275, 9.698, 19.425], [9.413, 2.141, 17.312], [1.035, 9.462, 15.223], [0.257, 5.337, 15.224], [6.374, 1.249, 12.671], [1.334, 1.078, 13.496], [9.755, 0.858, 15.114], [4.238, 1.655, 13.887], [6.863, 4.55, 15.76], [2.605, 1.849, 15.991], [9.185, 4.256, 16.184], [9.546, 7.286, 11.658], [1.144, 3.038, 18.411], [7.666, 6.172, 18.008]]}, "run_times": ["melt and quench of 2 cells with the learned potential PET-MAD, 64 runs (164 atoms): 2,941 to 5,178 s each on 4 vCPUs (AMD EPYC, Intel Xeon).", "r²SCAN relaxation in VASP, 128 runs (164 atoms): 1,108 to 4,688 s each on 16 vCPUs (AMD EPYC, Intel Xeon).", "HSE06 single point in VASP, 4 runs (164 atoms): 1,620 to 2,258 s each on 16 vCPUs (AMD EPYC, Intel Xeon)."]}